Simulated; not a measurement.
{"formula": "Fr3Am(PO4)2", "space_group": "P-3m1", "property": "Bader charges", "method": {"name": "r²SCAN, with Bader's analysis of the density", "program": "our DFT code", "known_error": "In our tests on over 100 crystals, our DFT code's and VASP's mean charges of an element differed by 0.01 e in the median, and by about 0.3 e at most, in perchlorates, where our DFT code's match a calculation with all the electrons."}, "notes": ["A Bader charge is not an oxidation state: in a salt it's usually smaller, and in an alloy it also counts how the atoms share the space.", "Our own script averages the atoms' charges, and gives any maximum of the density on a bond between two like atoms of a non-metal or metalloid to those atoms.", "The values leave out spin–orbit coupling.", "The remaining notes are on the crystal's structure and ground state.", "Nearly all the compounds of Am and Fr from which the hull is built are copies of like elements' compounds, so a missing competing phase is likelier than usual.", "A partly filled 5f shell has several states in r²SCAN, and a calculation can end in one that is up to 0.1 eV per atom above the lowest, with another gap and another ranking of the magnetic orders. In our tests against measurement, r²SCAN bound trivalent americium too weakly, by about 0.8 eV for each Am atom, and tetravalent by 0.4. So it can make americium divalent where it really isn't.", "The ground state's moments on americium are the spins alone, without the orbital moments that spin–orbit coupling brings. In trivalent americium, the usual kind, the orbital moment cancels the spin, so americium may really have no moment.", "r²SCAN puts the filled 5f levels of americium too high and the empty ones too low, so the real gap may be much wider than r²SCAN's, as it was by 1.5 to 2 eV in our tests of three dioxides.", "With spin–orbit coupling a gap in r²SCAN is usually too narrow, so it needn't be nearer the real one than the gap without.", "r²SCAN can choose the wrong magnetic order, or give one to a crystal that really has none."], "caution": "The crystal's structure or ground state is in some doubt; see the notes after the results.", "values": {"mean_charges_e": {"Fr": 0.89, "Am": 2.23, "P": 3.85, "O": -1.57}, "mean_basin_volumes_Å3": {"Fr": 36.5, "Am": 18.2, "P": 2.8, "O": 16.7}}, "structure": {"cell": {"a": 5.966, "c": 8.664}, "sites": [["Fr", "1a", 0, 0, 0], ["Fr", "2d", "1/3", "2/3", 0.2344], ["Am", "1b", 0, 0, 0.5], ["P", "2d", "1/3", "2/3", 0.708], ["O", "2d", "1/3", "2/3", 0.884], ["O", "6i", 0.1916, 0.8084, 0.6475]], "relaxed_in": "r²SCAN", "starting_structure": "a guess, made by putting other elements into another crystal's structure, with its cell estimated from like compounds, by learned potentials and a fit to DFT's volumes"}, "ground_state": {"method": "r²SCAN", "program": "our DFT code", "energy_above_hull_meV_per_atom": 0, "magnetic_order": "antiferromagnetic", "kind_of_order_is_decided_in_this_method": false}, "notes_on_the_results": {"notes": ["The remaining notes are on the crystal's structure and ground state.", "The magnetic order is undecided, since the lowest states are too close to rank with confidence.", "The gap depends on the order: in r²SCAN and on the same k-points, another state, with a net moment of 6.0 μB per formula unit, has a gap that is 0.08 eV narrower.", "The ground state's band edges weren't searched for again with spin–orbit coupling, so its gap with that may be too wide."]}, "run_times": {"this_property": ["Our DFT code, r²SCAN single point with Bader charges (28 atoms, 144 k-points, spin-polarised): 44 s on 16 vCPUs (AMD EPYC)."]}}